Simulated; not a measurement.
{"formula": "Ti8MnPd3", "space_group": "P4/mmm", "property": "altermagnetism and spin splitting", "method": {"name": "r²SCAN", "program": "dft", "known_error": "Its classing of a given order agreed with a second analysis for all 137 antiferromagnets in our tests, so it is as sure as the calculated order and structure."}, "notes": ["The remaining notes are on the crystal's structure and ground state.", "r²SCAN can give a metal moments that are too large, or that the real one lacks, and can choose the wrong order."], "caution": "The crystal's structure or ground state is in some doubt; see the notes after the results.", "values": {"is_altermagnet": false, "largest_spin_moment_within_a_sphere_μB": 2.82}, "structure": {"cell": {"a": 3.112, "c": 19.569}, "sites": [["Ti", "2g", 0, 0, 0.1643], ["Ti", "2g", 0, 0, 0.3302], ["Ti", "2h", 0.5, 0.5, 0.0765], ["Ti", "2h", 0.5, 0.5, 0.417], ["Mn", "1a", 0, 0, 0], ["Pd", "1b", 0, 0, 0.5], ["Pd", "2h", 0.5, 0.5, 0.2476]], "relaxed_in": "r²SCAN", "starting_structure": "a calculated one, made by putting other elements into a structure from the Materials Project or the Crystallography Open Database and relaxing it with the learned potential PET-OMat"}, "ground_state": {"method": "r²SCAN", "program": "dft", "energy_above_hull_meV_per_atom": 23, "magnetic_order": "antiferromagnetic", "kind_of_order_is_decided_in_this_method": false}, "notes_on_the_results": {"notes": ["In the calculated order, spins are parallel out to 18.93 Å, and opposed in all of the Mn–Mn pairs at 19.57 Å and in none at 19.68 Å. The real crystal's pattern can be another.", "It isn't an altermagnet, since a translation takes one spin's atoms to the other's, which makes the two spins' bands the same at every k-point. None of the orders that were searched is one.", "The remaining notes are on the crystal's structure and ground state.", "The magnetic order is undecided, since the lowest states are too close to rank with confidence."]}}